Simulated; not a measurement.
{"formula": "BaSrPbBr6", "space_group": "P-31c", "property": "relaxed structure and formation energy", "method": {"name": "r²SCAN+rVV10", "program": "dft"}, "notes": ["A learned potential took the relaxation's first steps, and DFT finished it. No distortion of lower symmetry was looked for, except any that an order of spins or orbitals brings, so the crystal may be unstable against one.", "The values with spin–orbit coupling rest on a further run, with no atom moved. All the others leave it out. In our tests on four compounds of Pb, formation energies lay 0.12 eV per atom below measured enthalpies on average without the coupling, and 0.03 below with it.", "The hull is built from a list of measured and predicted phases of these elements, in the same method. Most of those were relaxed by a learned potential and then loosely by DFT, which in a few left the potential's cell as it was.", "Without spin–orbit coupling, which lowers free atoms of Tl, Pb, Bi and Po, the cohesive energy is too high.", "The formation energy is relative to bcc Ba, fcc Sr (ferromagnetic in r²SCAN+rVV10, unlike the real metal; the moments lower that metal by about 8 meV per Sr atom), fcc Pb and solid Br₂.", "Our list of phases has no other structure of this formula, so none was compared.", "Without spin–orbit coupling, the gap in r²SCAN+rVV10 of a halide of Tl or Pb is typically about 10% too narrow.", "With spin–orbit coupling a gap in r²SCAN+rVV10 is usually too narrow, so it needn't be nearer the real one than the gap without."], "structure": {"cell": {"a": 7.737, "c": 13.553}, "sites": [["Ba", "2b", 0, 0, 0], ["Sr", "2c", "1/3", "2/3", 0.25], ["Pb", "2d", "2/3", "1/3", 0.25], ["Br", "12i", 0.0012, 0.3531, 0.6253]], "relaxed_in": "r²SCAN+rVV10", "before_relaxation": {"source": "a calculated one from the Alexandria database", "space_group": "P-31c", "cell": {"a": 7.824, "c": 14.043}, "sites": [["Ba", "2b", 0, 0, 0], ["Sr", "2c", "1/3", "2/3", 0.25], ["Pb", "2d", "2/3", "1/3", 0.25], ["Br", "12i", 0.001, 0.3498, 0.6288]]}}, "values": {"formation_energy_eV_per_atom": -1.935, "energy_above_hull_meV_per_atom": 79, "cohesive_energy_eV_per_atom": 3.73, "band_gap_eV": 4.56, "gap_is_direct": false, "least_direct_gap_eV": 4.57, "density_g_per_cm3": 4.31, "volume_Å3_per_atom": 39.03, "magnetic_order": "none", "formation_energy_with_spin_orbit_eV_per_atom": -1.901, "band_gap_with_spin_orbit_eV": 3.64, "least_direct_gap_with_spin_orbit_eV": 3.65, "dimensions_of_bonding": 3, "is_polar": false, "nearest_neighbours_Å": {"Pb–Br": 3.02, "Sr–Br": 3.03, "Ba–Br": 3.21}, "neighbours": {"Ba": "6 Br at 3.21 Å [BaBr₆ octahedron, angles 85 to 95°]", "Sr": "6 Br at 3.03 Å [SrBr₆ octahedron, angles 85 to 92°]", "Pb": "6 Br at 3.02 Å [PbBr₆ octahedron, angles 85 to 92°]", "Br": "1 Pb at 3.02 Å, 1 Sr at 3.03 Å and 1 Ba at 3.21 Å"}, "lowest_mixture_of_other_formulas": [{"formula": "Ba2SrBr6", "space_group": "P-62m", "share_of_atoms": 0.5, "formation_energy_eV_per_atom": -2.517, "structure_is_by_analogy": true}, {"formula": "PbBr2", "space_group": "Pnma", "share_of_atoms": 0.333, "formation_energy_eV_per_atom": -1.055, "structure_is_from": "the Materials Project"}, {"formula": "SrBr2", "space_group": "P4/n", "share_of_atoms": 0.167, "formation_energy_eV_per_atom": -2.424, "structure_is_from": "the Materials Project"}], "energy_above_that_mixture_meV_per_atom": 79}, "notes_on_the_results": {"notes": ["Through its 6 Br, Ba shares corners with 6 Sr and 6 Pb. Through its 6 Br, Sr shares edges with 3 Pb, and corners with 6 Ba. Through its 6 Br, Pb shares edges with 3 Sr, and corners with 6 Ba.", "No moments survive from a start with parallel spins.", "The band gap is indirect, from a point near k = (0.33, 0, 0) to M. At their nearest, the two edges' k-points lie 0.16 Å⁻¹ apart. The least direct gap lies at M. Here k is in the reciprocal axes of the conventional cell."], "on_the_method": {"known_error": "On compounds with a large volume per atom in our tests, it missed measured formation enthalpies by 0.06 eV per atom and volumes by 1.7% on average. Its competing phases and elements may have used any of our builds. Put on one zero, their energies agreed within 0.13 meV per atom in nine of ten, but about one magnetic run in fifty ended in another state."}}, "run_times": {"relaxation_and_ground_state": ["The learned potential PET-MAD, first guess at the structure, which DFT may not use (18 atoms): 7 s on 4 vCPUs (AMD EPYC).", "r²SCAN+rVV10 single point, 2 runs (18 atoms): 13 s (12 k-points) and 34 s (18 k-points, spin-polarised) on 4 vCPUs (Intel Xeon).", "r²SCAN+rVV10 relaxation, 2 runs (18 atoms): 11 s (75 k-points, 2 steps) and 16 s (18 k-points, 6 steps) on 16 vCPUs (Intel Xeon).", "r²SCAN+rVV10 single point with band energies, 3 runs (18 atoms, 18 k-points): from 9 s (bands at 26 k-points) to 16 s (bands at 30 k-points) on 16 vCPUs (Intel Xeon), summing to 35 s.", "r²SCAN+rVV10+SOC single point with band energies, 2 runs (18 atoms, 12 k-points): 30 s (bands at 8 k-points) and 40 s (with a search for the band edges over many further k-points) on 16 vCPUs (Intel Xeon).", "Together these used 39 vCPU-minutes."]}}